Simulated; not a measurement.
{"formula": "FeO", "space_group": "P2_1/m", "property": "sound speeds, the Debye temperature, and rough estimates of the thermal conductivity", "method": {"name": "Christoffel's equation for sound, starting from the crystal as relaxed in PBE+D3", "program": "dft", "in_general": "The elastic constants, from strained cells in the ground state's own method, give the speeds and the Debye temperature. Cahill's model gives the conductivity of a glass, and Slack's formula a rough one for the crystal, with no scattering calculated and the anharmonicity guessed from Poisson's ratio. In our test on 51 measured crystals, with r²SCAN's elastic constants, Slack's was typically off by a factor of 2.6, either way. The ground state's own program gives the stresses. Our own scripts fit the elastic constants to them, and apply the published formulas.", "caveats": ["The ground state's runs didn't search the filling of the open d or f shell, so a state of lower energy, perhaps with a gap, may have been missed.", "Real wüstite lacks some of its Fe. This is ideal FeO, starting from the slightly rhombohedral cell that was measured at 10 K."]}, "structure": {"cell": {"a": 3.015, "b": 2.925, "c": 4.366, "beta": 96.24}, "sites": [["Fe", "2e", 0.2005, 0.25, 0.2145], ["O", "2e", 0.2842, 0.25, 0.7242]], "relaxed_in": "PBE+D3", "starting_structure": "a measured one from the Crystallography Open Database"}, "values": {"longitudinal_sound_speed_of_a_polycrystal_in_km/s": null, "shear_sound_speed_of_a_polycrystal_in_km/s": null, "Debye_mean_of_the_sound_speeds_in_km/s": null, "highest_sound_speed_in_any_direction_in_km/s": null, "lowest_sound_speed_in_any_direction_in_km/s": null, "acoustic_impedance_of_a_polycrystal_in_MRayl": null, "Debye_temperature_from_the_elastic_constants_in_K": null, "least_lattice_thermal_conductivity_at_300_K_by_Cahill's_model_in_W/(m_K)": null, "lattice_thermal_conductivity_at_300_K_by_Slack's_formula_in_W/(m_K)": null}, "notes_on_the_results": {"notes": ["Sound, from the elastic constants by the DFT code's PBE+D3: not settled. A strained cell lies 0.6 meV per atom lower than it would if its stress were linear in the strain, so the stresses give no reliable elastic constants. That can happen where a strain lets an open shell's orbitals or spins settle into another state, or where the crystal is near an instability."]}, "run_times": {"this_calculation": ["PBE+D3 relaxation in a fixed cell for the elastic constants, 9 runs (8 atoms, 4,048 k-points, spin-polarised): from 60 s (2 steps) to 9.6 min (6 steps) on 16 vCPUs, summing to 43 min.", "PBE+D3 single point for the elastic constants (8 atoms, 4,048 k-points, spin-polarised): 55 s on 16 vCPUs (Intel Xeon).", "Together these used 12 vCPU-hours."]}}